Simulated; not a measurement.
{"formula": "PtHg2", "space_group": "P4/mmm", "property": "the elastic constants, and the bulk, shear and Young's moduli, in a hybrid", "method": {"name": "small strains in a hybrid, starting from the crystal as relaxed in PBE0", "program": "dft", "run_in": "PBE0", "as_run": ["The DFT code strained the relaxed crystal in PBE0. Its stresses are corrected for a coarse k-mesh by runs of r²SCAN. r²SCAN has next to no gap there, so a second coarse mesh checks that correction. With unscreened exchange a metal's shear constants may be further off."], "in_general": "The crystal is strained slightly along each independent direction, in the hybrid that relaxed it and its own magnetic order. Each cell's atoms are relaxed on a coarse k-mesh, and r²SCAN's change of stress on a fine one corrects for that, except in a magnetic or correlated insulator, or where a strain nearly closes r²SCAN's gap. The moduli are Hill's means at 0 K. The DFT code relaxes the crystal and each strained cell's atoms, and gives the stresses. Our own scripts combine them and fit the constants."}, "caution": "Some of these results are doubtful; see the notes after them.", "values": {"bulk_modulus_in_GPa": 101, "shear_modulus_in_GPa": 35, "Young's_modulus_in_GPa": 93}, "structure": {"cell": {"a": 4.755, "c": 2.96}, "sites": [["Pt", "1a", 0, 0, 0], ["Hg", "2e", 0, 0.5, 0.5]], "relaxed_in": "PBE0", "starting_structure": "a measured one from the Crystallography Open Database"}, "notes_on_the_results": {"notes": ["The DFT code strained the relaxed crystal in PBE0. Its stresses are corrected for a coarse k-mesh by runs of r²SCAN. r²SCAN has next to no gap there, so a second coarse mesh checks that correction. With unscreened exchange a metal's shear constants may be further off.", "Elastic constants in GPa (atoms relaxed under strains of about 2%, x along a and y in the plane of a and b): C₁₁ = 168, C₁₂ = 34.6, C₁₃ = 77.3, C₃₃ = 218, C₄₄ = 39.0, C₆₆ = 10.2.", "A polycrystal, by Hill's mean: bulk modulus 101 GPa, shear modulus 34.5 GPa, Young's modulus 93.0 GPa, Poisson's ratio 0.35. The crystal is so anisotropic that the mean is only a rough guide, since Reuss's and Voigt's bounds put the shear modulus between 27.2 and 41.9 GPa.", "With 512 k-points on the coarse mesh in place of 539, the bulk and shear moduli are 102 and 35.1 GPa, and single strains' stiffnesses move by up to 17%.", "Held at PBE0's lattice and not its own, and with its atoms relaxed, r²SCAN gives a bulk modulus of 100 GPa and a shear modulus of 29.0 GPa."], "on_the_method": {"caveats": ["With 512 k-points on the coarse mesh in place of 539, the bulk and shear moduli are 102 and 35.1 GPa, and single strains' stiffnesses move by up to 17%."]}}, "run_times": {"this_calculation": ["r²SCAN relaxation in a fixed cell for the elastic constants, 5 runs (3 atoms, 6,400 k-points, 1 step): 17 to 45 s each on 16 vCPUs (Intel Xeon), summing to 2.7 min.", "PBE0 relaxation in a fixed cell for the elastic constants, 4 runs (3 atoms, 539 k-points, 1 step): 37 to 95 s each on 16 vCPUs, summing to 3.7 min.", "r²SCAN single point for the elastic constants, 8 runs (3 atoms): from 4 s to 9 s (both of those: 539 k-points) on 4 vCPUs, summing to 46 s.", "r²SCAN single point for the elastic constants, 4 runs (3 atoms, 6,400 k-points): 9 to 46 s each on 16 vCPUs, summing to 91 s.", "PBE0 single point for the elastic constants, 4 runs (3 atoms, 512 k-points): 40 s to 1.8 min each on 16 vCPUs (AMD EPYC), summing to 4.9 min.", "Together these used 3.5 vCPU-hours."]}}